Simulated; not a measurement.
{"formula": "Fe2B7", "space_group": "Pbam", "property": "surface energy and work function", "of": {"face": "(0 1 0)", "terminations": ["B, with FeB at 0.22 Å, B at 0.43 Å and B at 1.19 Å beneath it as cut", "2 B, with B at 0.79 Å beneath it as cut"]}, "method": {"name": "r²SCAN on a slab", "program": "dft", "known_error": "In our r²SCAN tests on four faces of Fe and Ni, work functions were 0.25 to 1.0 eV too low, and Fe's mean surface energy matched measurement; other magnets' are untested."}, "notes": ["Those differ slightly, which adds to the error of any difference between the runs, and can by itself fail a check.", "The slab was started in the crystal's magnetic order, and no other was tried at the face.", "The surface stress is rough: in our test on one face of a metal, it went from 0.8 to 1.9 N/m with the mesh and the thickness.", "The moments are sizes, for each element's outermost atoms, however deep those lie. Each is within a sphere whose radius is about 0.4 of its atom's shortest bond, so a change in that bond at the face changes the value by that alone.", "The cut parts a slightly buckled plane of atoms, and a face that ends in the whole plane can have very different values.", "The cut breaks 23.1 B–B (1.72 to 1.91 Å), 19.8 Fe–B (1.97 to 2.28 Å) and 6.6 Fe–Fe (2.60 Å) bonds per nm², for the two new faces together.", "The slab's two sides differ, so its energy and stress are their means, and any pair of numbers is in the order of the terminations.", "The slab is bare and stoichiometric. A learned potential (PET-OMat) chose its cut and starting positions, from which r²SCAN relaxed it, with its middle held. A reconstruction may have been missed, and no other thickness was tried.", "The remaining notes are on the crystal's structure and ground state.", "The measured crystal that matches it was made under high pressure, and may be only metastable at normal pressure.", "r²SCAN puts the magnetic metals Cr, Fe and Co too low in energy beside many of their compounds, so one that has been made can seem unstable, most of all where that element is among its competing phases.", "r²SCAN can give a metal moments that are too large, or that the real one lacks, and can choose the wrong order."], "caution": "The crystal's structure or ground state is in some doubt; see the notes after the results.", "structure": {"cell": {"a": 10.579, "b": 16.985, "c": 2.867}, "sites": [["Fe", "4g", 0.0319, 0.2216, 0], ["Fe", "4g", 0.11, 0.9667, 0], ["Fe", "4h", 0.1784, 0.6215, 0.5], ["Fe", "4h", 0.2336, 0.3843, 0.5], ["B", "4g", 0.0573, 0.5537, 0], ["B", "4g", 0.1004, 0.4451, 0], ["B", "4g", 0.1383, 0.838, 0], ["B", "4g", 0.1444, 0.7195, 0], ["B", "4g", 0.2078, 0.1792, 0], ["B", "4g", 0.2125, 0.2884, 0], ["B", "4g", 0.2116, 0.5223, 0], ["B", "4h", 0.0254, 0.3992, 0.5], ["B", "4h", 0.0375, 0.0478, 0.5], ["B", "4h", 0.0445, 0.7008, 0.5], ["B", "4h", 0.0533, 0.8685, 0.5], ["B", "4h", 0.1082, 0.302, 0.5], ["B", "4h", 0.124, 0.1404, 0.5], ["B", "4h", 0.194, 0.0367, 0.5]], "relaxed_in": "r²SCAN", "starting_structure": "a measured one from the Crystallography Open Database", "slab": {"atoms": 72, "thickness_A": 17.0, "surface_cell": {"a": 2.87, "b": 10.58, "gamma": 90.0}}}, "values": {"mean_surface_energy_J_per_m2": 2.4, "work_function_eV": [5.39, 5.45], "mean_tensile_surface_stress_averaged_over_directions_N_per_m": 1.6, "outer_atoms_move_out_from_slab_middle_A": [{"B": -0.06}, {"B": -0.25}], "moment_within_spheres_of_topmost_atoms_μB": [{"Fe": 2.3}, {"Fe": 1.59}], "their_moment_within_spheres_in_the_crystal_μB": [{"Fe": 1.25}, {"Fe": 1.21}]}, "ground_state": {"method": "r²SCAN", "program": "dft", "energy_above_hull_meV_per_atom": 15, "magnetic_order": "antiferromagnetic", "kind_of_order_is_decided_in_this_method": false}, "notes_on_the_results": {"notes": ["The remaining notes are on the crystal's structure and ground state.", "The magnetic order is undecided, since the lowest states are too close to rank with confidence.", "Against the structure on which the magnetic orders were first compared, the lowest one's relaxation shifts atoms by up to 0.10 Å."]}, "run_times": {"this_property": ["The learned potential PET-OMat, first guess at the structure, which DFT may not use (72 atoms): 25 s on 4 vCPUs (AMD EPYC).", "The learned potential PET-OMat, screening and relaxations of candidate slabs, 5 runs: from 10 s (at most 96 atoms) to 4.8 min (at most 200 atoms, 2 faces) on 16 vCPUs, summing to 11 min.", "r²SCAN relaxation in a fixed cell, 3 runs (72 atoms, spin-polarised, cell with vacuum): from 2.5 min (39 k-points, 7 steps) to 4.9 min (52 k-points, 6 steps) on 16 vCPUs (AMD EPYC), summing to 12 min.", "r²SCAN single point, 8 runs (spin-polarised): from 2.7 min (72 atoms, 76 k-points, cell with vacuum) to 16 min (144 atoms, 57 k-points, cell with vacuum) on 16 vCPUs (AMD EPYC), summing to 66 min.", "r²SCAN relaxation in a fixed cell, 2 runs (144 atoms, 26 k-points, spin-polarised, cell with vacuum): 4.1 h (6 steps) and 5.1 h (8 steps) on 16 vCPUs (AMD EPYC).", "Together these used 173 vCPU-hours.", "These runs were for 5 cuts of its faces together."]}}